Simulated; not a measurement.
{"formula": "Y7Pd2S2", "space_group": "Imm2", "property": "orbital make-up of the electronic states", "method": {"name": "r²SCAN, with Löwdin's projections of the states", "program": "our DFT code", "known_error": "In our tests on 61 crystals, our DFT code and VASP agreed within 0.05 eV on a centre and 1 point on a share nine times in ten, but another choice of orbitals often changes a share by 10 to 60% of itself, and typically moves a centre by 0.1 eV, or by 0.3 for an early metal's d and 0.7 for a metal's p."}, "notes": ["Our DFT code projects the states on free atoms' orbitals, made orthogonal by Löwdin's method, and our own script averages over energy, so counts and shares are approximate.", "A shell's centre is the mean energy of the middle 80% of its filled states, over all its element's atoms, and its marks are the means around their 10% and 90% points. Its count includes its share of the bonds, so a formally empty shell has one too.", "Energies are from the Fermi level, and states are counted down to −12 eV, or −17 for Y 4d and S 3p. A shell may have gaps between its marks, so its centre is a mean and needn't be a level. Weight in a distant band can pull a mark far out, and the centre too.", "Densities of states are of both spins, and are converged to about 5%, except beside narrow peaks and in dips. Those at the Fermi level are averaged over about 0.1 eV, so beside a steep edge they take in its tail.", "The rest of the states lies in shells that aren't named, such as most elements' outer s, or in no orbital, as between the atoms. Most metals' empty p shells aren't projected on, so their neighbours' counts and shares take in part of that weight.", "The d shell of Y is wide enough to take in part of the neighbours' states, so its weight in the filled states and at the Fermi level can be too high."], "caution": "The crystal's structure or ground state is in some doubt; see the notes after the results.", "values": {"filled_shells": {"Y 4d": {"electrons_per_atom": 2.0, "centre_eV": -1.85, "lower_mark_eV": -5.4, "upper_mark_eV": -0.2}, "Pd 4d": {"electrons_per_atom": 9.2, "centre_eV": -3.65, "lower_mark_eV": -4.0, "upper_mark_eV": -3.3}, "S 3p": {"electrons_per_atom": 4.7, "centre_eV": -4.97, "lower_mark_eV": -5.7, "upper_mark_eV": -3.4}}, "states_at_the_fermi_level_per_eV_per_atom": 0.75, "mean_states_per_eV_per_atom_in_ranges_from_the_fermi_level": {"−1.5 to 0 eV": 0.7, "−0.3 to 0 eV": 0.78, "0 to 0.3 eV": 0.87, "0 to 1.5 eV": 0.87}, "shares_at_the_fermi_level_percent": {"Y 4d": 82, "Pd 4d": 4, "S 3p": 1, "the rest": 14}, "states_at_the_fermi_level_per_eV_per_atom_of_its_element": {"Y 4d": 0.96, "Pd 4d": 0.15, "S 3p": 0.051}}, "structure": {"cell": {"a": 3.839, "b": 15.088, "c": 9.399}, "sites": [["Y", "2a", 0, 0, 0], ["Y", "4d", 0, 0.1168, 0.3836], ["Y", "4d", 0, 0.3155, 0.5952], ["Y", "4d", 0, 0.3723, 0.2299], ["Pd", "4d", 0, 0.2388, 0.8925], ["S", "2a", 0, 0, 0.6245], ["S", "2b", 0, 0.5, 0.7352]], "relaxed_in": "r²SCAN", "starting_structure": "a calculated one from the Open Quantum Materials Database"}, "ground_state": {"method": "r²SCAN", "program": "our DFT code", "energy_above_hull_meV_per_atom": 79, "magnetic_order": "ferromagnetic", "kind_of_order_is_decided_in_this_method": false}, "notes_on_the_results": {"notes": ["Within 1.5 eV of the Fermi level the density of states, per eV and atom and averaged over about 0.1 eV, is highest (1.07) at +1.10 eV. Within 1.5 eV of the Fermi level it is lowest (0.40) at the lower end of that range.", "The remaining notes are on the crystal's structure and ground state.", "The magnetic order is undecided, since a rougher run with opposed spins, which are slight within the atomic spheres, ended near or below parallel spins and wasn't followed up. DFT often gives a metal weak moments that the real one lacks, so this one's may not be real."]}, "run_times": {"this_property": ["Our DFT code, r²SCAN single point with density of states, 3 runs (11 atoms, 19×19×19 k-mesh for the density of states, spin-polarised): from 8.5 min (10×10×10 k-mesh) to 15 min (15×15×15 k-mesh) on 16 vCPUs (AMD EPYC), summing to 36 min."]}}